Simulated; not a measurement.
{"material": "amorphous In₃₈Zn₃₈Al₂₄ oxide", "family": "amorphous oxide semiconductors", "design": {"base": "Zn", "second": "Al", "second_percent": 24, "third": "In", "third_percent": 38, "fourth": null, "fourth_percent": 0}, "nominal_atomic_percent": {"Al": 10.39, "In": 16.45, "O": 56.71, "Zn": 16.45}, "method": "One cell of this glass, which learned potentials quenched from the melt and DFT then relaxed. One cell's values scatter about the glass's. Springs kept the hot anions from pairing. So fast a quench leaves more disorder than a real glass has, and the composition may really crystallise or unmix. VASP then calculated the cells in r²SCAN+rVV10 at one k-point, without spin. A cell counts as relaxed if no force is over 0.15 eV/Å. A learned potential proposes how the ions follow a strain or a field, and directions in which it slides are pinned. That can leave one cell's modulus a fifth too high. The moduli are Voigt's averages, an upper bound. Neighbours are counted within 1.32 times the cation's usual distance to its three nearest anions, and their means are over the cations. The mean bond length averages each kind of bond's median. The formation energy is from the elements' crystals and molecules, whose runs had their own cutoff and k-meshes, with no correction. The electrons' responses are plain r²SCAN's. ε∞ is from our DFT code, by perturbation theory on a 3×3×3 mesh, with the cells as VASP had relaxed them. The ions' part of κ is VASP's, with Born charges from a finite field at one k-point. The spectrum is VASP's, of independent electrons on a 3×3×3 mesh, with the empty bands raised by HSE06's shift. Tauc's line is fitted where α is 30,000 to 200,000 per cm, and no gap is given where it ends well below the cells' lowest transitions. The index is at 633 nm, from our DFT code's ε∞, with that spectrum's dispersion.", "check_against_measurements": {"summary": "Against measurements on dense films and bulk glasses of oxides and oxynitrides, this method's mean error, and its root-mean-square error in a change, were: density 1% low and 5% (45 cases); Young's modulus 18% low and 21% (29 cases); index 1% high and 3% (34 cases); dielectric constant κ 3% low and 37% (76 cases); Tauc gap 13% low and 23% (31 cases, and 1 with no value). Over amorphous materials of all sorts, they were 1% high and 2% for 50 bond lengths, and 1% high and 13% for 53 coordination numbers. No formation energy or thermal conductivity was compared. Those cases had ε∞ from VASP's finite field at one k-point, so the index and κ with our DFT code's ε∞ haven't been compared with measurements.", "properties": {"density": {"bar": "met", "least_change_taken_as_resolved": "12%"}, "Young's modulus": {"bar": "missed, with an error in a change of 21% (23% among films), against a bar of 11% and 64% for predicting no change", "least_change_taken_as_resolved": "26%"}, "refractive index": {"bar": "missed, with an error in a change of 4.1% among films, against a bar of 3.5% and 19% for predicting no change", "least_change_taken_as_resolved": "7%"}, "dielectric constant κ": {"bar": "missed, with an error in a change of 37% (45% among films), against a bar of 15% and 90% for predicting no change", "least_change_taken_as_resolved": "57%"}, "mean bond length": {"bar": "missed, with an error in a change of 2.7% among films, against a bar of 2% and 22% for predicting no change", "least_change_taken_as_resolved": "4%"}, "mean coordination number": {"bar": "missed, with an error in a change of 13% (15% among films), against a bar of 10% and 69% for predicting no change", "least_change_taken_as_resolved": "17%"}}}, "atoms_in_the_cell": {"Al": 10, "In": 16, "O": 55, "Zn": 16}, "density_g_per_cm3": 5.741, "youngs_modulus_gpa": 115.143, "mean_coordination": 4.905, "mean_bond_length_angstrom": 2.035, "formation_energy_ev_per_atom": -2.088, "static_dielectric_constant": 14.326, "refractive_index": 2.026, "bulk_modulus_gpa": 115.11, "shear_modulus_gpa": 43.18, "electronic_dielectric_constant": 3.939, "hse06_gap_between_levels_at_gamma_ev": 2.794, "failures": [], "structure_from_the_learned_potential": {"cubic_cell_side_angstrom": 10.591, "positions_angstrom": {"Al": [[7.921, 8.143, 5.272], [9.311, 10.009, 9.815], [7.463, 7.33, 2.208], [1.799, 0.75, 4.627], [3.733, 0.84, 6.618], [7.541, 5.039, 10.588], [8.045, 3.511, 5.726], [6.232, 5.776, 4.465], [1.751, 4.054, 1.301], [4.844, 0.483, 9.197]], "In": [[0.195, 1.017, 7.287], [0.214, 8.59, 5.402], [0.684, 7.093, 10.304], [3.474, 8.703, 0.705], [0.421, 3.265, 4.194], [7.553, 0.19, 6.875], [2.655, 3.382, 7.419], [3.754, 1.172, 1.884], [0.652, 9.544, 1.825], [6.127, 7.841, 9.861], [1.687, 1.57, 10.037], [0.067, 5.645, 6.682], [3.743, 3.371, 4.241], [3.44, 6.028, 9.211], [8.865, 0.631, 3.916], [2.985, 6.075, 5.618]], "O": [[1.403, 9.687, 3.961], [0.446, 2.92, 0.57], [0.922, 9.525, 7.054], [6.491, 9.445, 5.633], [1.681, 5.261, 10.523], [10.191, 6.042, 8.754], [4.334, 2.505, 6.28], [2.995, 2.849, 0.702], [8.984, 9.701, 5.409], [9.275, 7.299, 6.369], [0.142, 0.342, 9.317], [9.747, 4.052, 5.733], [7.549, 1.866, 5.212], [4.969, 9.522, 10.028], [2.4, 7.972, 9.424], [8.804, 2.762, 2.787], [6.976, 0.414, 2.915], [7.142, 4.109, 7.11], [5.029, 2.441, 2.995], [8.852, 1.63, 7.539], [6.686, 6.886, 5.765], [2.209, 1.993, 3.408], [5.994, 6.54, 2.908], [1.671, 7.711, 1.703], [0.883, 2.911, 8.359], [5.056, 7.056, 8.077], [3.365, 1.406, 8.672], [7.424, 4.478, 4.288], [2.062, 4.071, 5.348], [5.982, 4.487, 0.586], [4.453, 6.858, 0.323], [4.288, 10.011, 7.542], [7.058, 8.536, 1.002], [6.22, 1.264, 8.277], [0.394, 4.657, 2.61], [2.151, 5.599, 7.486], [0.047, 1.335, 4.917], [4.703, 5.098, 5.013], [2.051, 1.302, 6.34], [4.258, 9.676, 2.485], [8.278, 5.932, 1.368], [3.791, 0.243, 4.897], [3.003, 4.908, 2.5], [3.507, 8.028, 5.605], [4.285, 4.111, 8.7], [7.416, 6.285, 9.266], [10.047, 8.684, 0.182], [8.363, 7.764, 3.623], [5.23, 1.291, 0.242], [8.237, 9.258, 8.564], [2.272, 10.547, 0.809], [8.278, 0.683, 10.57], [8.54, 3.69, 10.068], [1.023, 6.685, 4.887], [9.941, 0.377, 2.195]], "Zn": [[1.518, 6.241, 2.987], [10.439, 4.092, 9.57], [9.432, 1.943, 1.11], [6.726, 10.515, 1.026], [5.644, 3.06, 7.572], [5.135, 8.391, 6.604], [8.834, 7.431, 8.318], [8.874, 4.691, 2.692], [7.928, 2.082, 9.192], [5.577, 10.478, 4.077], [4.751, 5.532, 1.758], [4.764, 3.197, 10.473], [2.554, 9.099, 7.878], [6.886, 2.525, 3.268], [3.315, 9.035, 4.033], [6.475, 5.843, 7.483]]}}, "structure_relaxed_by_dft": {"cubic_cell_side_angstrom": 10.527, "positions_angstrom": {"Al": [[7.884, 8.105, 5.253], [9.207, 9.938, 9.774], [7.456, 7.331, 2.196], [1.795, 0.731, 4.587], [3.705, 0.838, 6.563], [7.512, 5.019, 0.018], [7.999, 3.465, 5.704], [6.197, 5.745, 4.446], [1.749, 4.03, 1.295], [4.806, 0.477, 9.126]], "In": [[0.177, 0.978, 7.229], [0.208, 8.524, 5.355], [0.669, 7.037, 10.24], [3.451, 8.632, 0.698], [0.394, 3.216, 4.133], [7.473, 0.212, 6.824], [2.624, 3.354, 7.375], [3.721, 1.157, 1.871], [0.626, 9.473, 1.808], [6.125, 7.829, 9.78], [1.66, 1.546, 9.971], [0.068, 5.583, 6.643], [3.709, 3.358, 4.202], [3.429, 5.988, 9.165], [8.799, 0.597, 3.888], [2.961, 6.035, 5.593]], "O": [[1.386, 9.612, 3.914], [0.452, 2.894, 0.58], [0.932, 9.448, 7.001], [6.446, 9.386, 5.558], [1.697, 5.23, 10.456], [10.128, 5.983, 8.703], [4.308, 2.497, 6.22], [2.985, 2.831, 0.691], [8.93, 9.657, 5.433], [9.219, 7.242, 6.337], [0.116, 0.307, 9.258], [9.684, 4.022, 5.672], [7.471, 1.836, 5.186], [4.911, 9.456, 9.947], [2.38, 7.916, 9.367], [8.801, 2.752, 2.815], [6.934, 0.432, 2.886], [7.126, 4.078, 7.095], [4.996, 2.432, 2.959], [8.792, 1.651, 7.472], [6.662, 6.846, 5.738], [2.177, 1.976, 3.359], [5.987, 6.55, 2.909], [1.665, 7.658, 1.683], [0.853, 2.885, 8.305], [5.017, 7.011, 8.024], [3.328, 1.388, 8.604], [7.371, 4.441, 4.261], [2.026, 4.045, 5.314], [5.981, 4.441, 0.639], [4.467, 6.814, 0.32], [4.295, 9.961, 7.472], [7.046, 8.525, 0.99], [6.178, 1.269, 8.228], [0.397, 4.638, 2.574], [2.135, 5.562, 7.454], [0.039, 1.292, 4.882], [4.677, 5.072, 4.995], [2.027, 1.304, 6.293], [4.253, 9.59, 2.47], [8.261, 5.933, 1.362], [3.736, 0.246, 4.84], [3.0, 4.874, 2.507], [3.46, 7.989, 5.605], [4.269, 4.083, 8.656], [7.372, 6.238, 9.22], [9.947, 8.602, 0.18], [8.381, 7.766, 3.602], [5.194, 1.269, 0.238], [8.097, 9.187, 8.535], [2.248, 10.471, 0.805], [8.205, 0.706, 10.495], [8.5, 3.659, 10.051], [1.013, 6.633, 4.854], [9.843, 0.358, 2.151]], "Zn": [[1.508, 6.211, 2.971], [10.38, 4.073, 9.521], [9.352, 1.961, 1.09], [6.667, 10.489, 1.011], [5.599, 3.059, 7.521], [5.125, 8.331, 6.558], [8.781, 7.379, 8.274], [8.823, 4.689, 2.698], [7.866, 2.101, 9.119], [5.533, 10.406, 4.03], [4.74, 5.512, 1.768], [4.761, 3.18, 10.427], [2.573, 9.005, 7.801], [6.848, 2.53, 3.247], [3.29, 8.949, 4.002], [6.437, 5.8, 7.45]]}}, "run_times": ["r²SCAN response to a field in our DFT code, 4 runs (97 atoms): 23 to 30 s each on one H100."]}